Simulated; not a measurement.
{"formula": "Sr4Bi2S", "space_group": "I4/mmm", "property": "spin–orbit splittings at the band edges", "method": {"name": "r²SCAN with spin–orbit coupling", "program": "dft", "known_error": "In our tests on 11 semiconductors with no atom heavier than tellurium, r²SCAN's split-off energies were typically 5% under the measured ones (in Carrier and Wei, arXiv:cond-mat/0403409), while its gaps are usually too narrow, and its spin splittings have had only one test against measurement (Sakano et al., arXiv:1205.3005)."}, "notes": ["The bands, and so the gap, were made self-consistent with spin–orbit coupling, with no atom moved.", "The crystal has an inversion, which with time reversal keeps every level twofold, so no band's spins are split.", "The remaining notes are on the crystal's structure and ground state.", "The ground state's two gaps alone don't show whether spin–orbit coupling has inverted the bands.", "Without spin–orbit coupling, the gap in r²SCAN+rVV10 of a compound of Pb, Bi or Po can be far wider than the real one, as it is in PbTe and Bi₂Te₃.", "With spin–orbit coupling a gap in r²SCAN+rVV10 is usually too narrow, unless the bands are inverted, so it needn't be nearer the real one than the gap without."], "caution": "Some of these results are doubtful; see the notes after them.", "values": {"r²SCAN_gap_without_the_coupling_eV": 0.89, "r²SCAN_gap_with_the_coupling_eV": 0.49, "valence_top_at": "Γ", "conduction_bottom_at": "Γ", "valence_spin_splitting_meV": 0, "valence_spin_splitting_coefficient_α_eV_Å": 0, "conduction_spin_splitting_meV": 0, "conduction_spin_splitting_coefficient_α_eV_Å": 0}, "structure": {"cell": {"a": 5.476, "c": 17.468}, "sites": [["Sr", "4c", 0, 0.5, 0], ["Sr", "4e", 0, 0, 0.1757], ["Bi", "4e", 0, 0, 0.3661], ["S", "2a", 0, 0, 0]], "relaxed_in": "r²SCAN+rVV10", "starting_structure": "a calculated one from the Open Quantum Materials Database"}, "ground_state": {"method": "r²SCAN+rVV10", "program": "dft", "energy_above_hull_meV_per_atom": 77, "magnetic_order": "none"}, "notes_on_the_results": {"notes": ["In so narrow a gap the coupling may have inverted the bands, which this calculation doesn't check.", "Without the coupling, the valence edge at Γ has three levels within 235 meV. With it, the second pair of levels there lies 193 meV lower than the first, and the third 995 meV lower. The closest fit to one threefold level has a split-off energy of 879 meV. That doesn't count as a value, since without the coupling another level lies 791 meV lower, and the coupling here may be strong enough to mingle the two.", "Without the coupling, the conduction edge isn't a threefold level that lies clear of the other bands, so it gets no split-off energy."]}, "run_times": {"this_property": ["r²SCAN single point, 2 runs (7 atoms): 6 s (36 k-points) and 7 s (147 k-points) on 4 vCPUs (AMD EPYC).", "r²SCAN single point with band energies, 2 runs (7 atoms, 100 k-points): 5 s (bands at 3 k-points) and 15 s (bands at 54 k-points) on 4 vCPUs (AMD EPYC).", "r²SCAN+SOC single point with band energies (7 atoms, 75 k-points, with a search for the band edges over many further k-points): 9 s on 16 vCPUs (AMD EPYC).", "Together these used 4.6 vCPU-minutes."]}}